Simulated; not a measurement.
{"formula": "Sm2Mn3Sb4S12", "space_group": "P-1", "property": "relaxed structure and formation energy", "method": {"name": "r²SCAN", "program": "our DFT code", "known_error": "On compounds of trivalent lanthanides with 4f in the core in our tests, it missed measured volumes by 1.5% and five formation enthalpies by 0.1 eV per atom on average. Its competing phases and elements may have used one too. Put on one zero, their energies agreed within 0.13 meV per atom in nine of ten, but about one magnetic run in fifty ended in another state."}, "notes": ["A learned potential took the relaxation's first steps, and DFT finished it. No distortion of lower symmetry was looked for, except any that an order of spins or orbitals brings, so the crystal may be unstable against one.", "The values with spin–orbit coupling rest on a further run, with no atom moved and the spins started along c. All the others leave it out.", "The hull is built from a list of measured and predicted phases of these elements, in the same method. Most of those were relaxed by a learned potential and then loosely by DFT, which in a few left the potential's cell as it was.", "A label such as Mn1 counts that element's sites, in the structure's order.", "Sm is calculated as trivalent, with its 4f electrons held in the core, so their moment and levels are left out. Its PAW file is pslibrary's, regenerated with an added f projector that was set by agreement with VASP.", "Holding 4f in the core leaves false steps in formation energy from one lanthanide to the next. The energy above the hull mostly cancels these steps. A frozen 4f shell overstates the lanthanides' contraction. In our r²SCAN tests against measured cells, insulators' volumes were typically 2% too large with Pr or Nd and 1 to 2% too small with Dy to Tm, against 0.5% too large with Y, La or Lu. Sm's empty 4f level may really lie below the conduction band, and narrow the gap.", "Its gap is called direct or indirect in the zone of the magnetic cell, which is twice as large as the crystal's primitive cell and folds its bands.", "Its values with spin–orbit coupling are our DFT code's without it, plus the changes that VASP finds in r²SCAN, since our DFT code can't add it with our PAW files that hold 4f electrons in the core.", "r²SCAN can choose the wrong magnetic order, or give one to a crystal that really has none."], "caution": "Some of these results are doubtful; see the notes after them.", "structure": {"cell": {"a": 3.877, "b": 10.202, "c": 12.133, "alpha": 93.6, "beta": 98.51, "gamma": 100.7}, "sites": [["Sm", "2i", 0.1135, 0.3455, 0.8622], ["Mn", "1a", 0, 0, 0], ["Mn", "2i", 0.2229, 0.9937, 0.3822], ["Sb", "2i", 0.2829, 0.7349, 0.8201], ["Sb", "2i", 0.493, 0.3351, 0.5523], ["S", "2i", 0.0832, 0.4712, 0.6526], ["S", "2i", 0.1373, 0.0857, 0.1964], ["S", "2i", 0.187, 0.862, 0.544], ["S", "2i", 0.2677, 0.443, 0.1018], ["S", "2i", 0.4174, 0.8187, 0.024], ["S", "2i", 0.478, 0.1967, 0.7123]], "relaxed_in": "r²SCAN", "before_relaxation": {"source": "a measured one from the Crystallography Open Database", "space_group": "C2/m", "cell": {"a": 19.878, "b": 3.903, "c": 14.875, "beta": 126.63}, "sites": [["Sm", "4i", 0.24, 0, 0.1333], ["Mn", "2a", 0, 0, 0], ["Mn", "4i", 0.1987, 0, 0.3779], ["Sb", "4i", 0.1056, 0, 0.551], ["Sb", "4i", 0.4627, 0, 0.1893], ["S", "4i", 0.0561, 0, 0.1966], ["S", "4i", 0.1702, 0, 0.8946], ["S", "4i", 0.2549, 0, 0.7081], ["S", "4i", 0.348, 0, 0.5503], ["S", "4i", 0.3959, 0, 0.9754], ["S", "4i", 0.4107, 0, 0.346]]}}, "values": {"formation_energy_eV_per_atom": -1.027, "energy_above_hull_meV_per_atom": 13, "band_gap_eV": 1.19, "gap_is_direct": false, "least_direct_gap_eV": 1.43, "density_g_per_cm3": 4.78, "volume_Å3_per_atom": 22.11, "magnetic_order_without_4f_moments": "antiferromagnetic", "kind_of_order_is_decided_in_this_method": true, "net_moment_without_4f_moments_μB_per_formula_unit": 0.0, "formation_energy_with_spin_orbit_eV_per_atom": -1.021, "band_gap_with_spin_orbit_eV": 1.16, "dimensions_of_bonding": 3, "is_polar": false, "nearest_neighbours_Å": {"Mn–S": 2.43, "Sb–S": 2.47, "Sm–S": 2.87}, "neighbours": {"Sm": "8 S at 2.87 to 2.97 Å", "Mn1": "6 S (2 at 2.43, 2 at 2.68 and 2 at 2.71 Å) [MnS₆ octahedron, uneven bonds, angles 85 to 95°]", "Mn2": "6 S (5 at 2.45 to 2.72 and 1 at 3.05 Å) [MnS₆ octahedron, uneven bonds, angles 83 to 100°]", "Sb1": "6 S at 2.51 to 3.17 Å [1 more S at 3.66 Å]", "Sb2": "5 S at 2.47 to 3.03 Å", "S1": "3 Sb (1 at 2.54, 1 at 2.67 and 1 at 3.17 Å) and 1 Sm at 2.92 Å", "S2": "2 Mn at 2.43 and 2.50 Å and 2 Sb at 2.66 Å", "S3": "3 Mn (1 at 2.45, 1 at 2.49 and 1 at 2.57 Å) and 2 Sb at 2.83 and 3.03 Å", "S4": "2 Sb at 2.85 Å and 3 Sm (1 at 2.87, 1 at 2.88 and 1 at 2.95 Å)", "S5": "1 Sb at 2.51 Å, 2 Mn at 2.68 and 2.71 Å and 2 Sm at 2.95 and 2.97 Å", "S6": "1 Sb at 2.47 Å, 2 Mn at 2.72 and 3.05 Å and 2 Sm at 2.94 and 2.97 Å"}, "shortest_distances_of_other_pairs_Å": {"Mn–Mn": 3.29, "Sb–Sb": 3.66, "Mn–Sb": 3.79, "Sm–Sm": 3.88, "Sm–Mn": 3.97, "Sm–Sb": 3.98}, "lowest_mixture_of_other_formulas": [{"formula": "SmSb3S6", "space_group": "P2_1/m", "share_of_atoms": 0.635, "formation_energy_eV_per_atom": -0.834, "structure_is_from": "OQMD"}, {"formula": "MnS", "space_group": "F-43m", "share_of_atoms": 0.286, "formation_energy_eV_per_atom": -1.12, "structure_is_from": "the Materials Project"}, {"formula": "Sm2S3", "space_group": "Pnma", "share_of_atoms": 0.079, "formation_energy_eV_per_atom": -2.403, "structure_is_from": "the Materials Project"}], "energy_above_that_mixture_meV_per_atom": 13}, "measured": ["Measured at an unlisted temperature, in space group C2/m: a = 19.878 Å, b = 3.903 Å, c = 14.875 Å and β = 126.63° (Zhao et al., Inorganic Chemistry, 2010; COD 4316011). The relaxed volume is 0.3% larger. The relaxed crystal is less symmetric than the measured one: its cell's shape differs by strains of up to 1.1%, and its atoms are displaced by up to 0.20 Å.", "Measured on Sm2Mn3Sb4S12 (C2/m): optical gap 1.5 eV.", "Measured on Sm2Mn3Sb4S12 (C2/m): volume 22.05 Å³/atom (293 K, diffraction)."], "notes_on_the_results": {"notes": ["The crystal's relaxation began in space group C2/m with 21 atoms in the primitive cell, and didn't keep that symmetry.", "Through its 8 S, Sm shares faces with 2 Sm and 1 Sb, edges with 2 Sm, 2 Mn and 4 Sb, and corners with 4 Mn and 2 Sb. Through its 6 S, Mn1 shares edges with 2 Sm, 2 Mn and 4 Sb, and corners with 4 Sm and 2 Mn (Mn–S–Mn 138°). Through its 6 S, Mn2 shares edges with 1 Sm, 4 Mn and 3 Sb, and corners with 2 Sm, 1 Mn (Mn–S–Mn 138°) and 4 Sb. Through its 6 S, Sb1 shares a face with 1 Sm, edges with 2 Sm, 2 Mn and 2 Sb, and corners with 2 Sm, 2 Mn and 2 Sb (Sb–S–Sb 131 to 132°). Through its 5 S, Sb2 shares edges with 2 Sm, 3 Mn and 2 Sb, and corners with 2 Mn and 2 Sb (Sb–S–Sb 131 to 132°).", "The formation energy is relative to rhombohedral Sm, antiferromagnetic δ-Mn (lower in r²SCAN than its usual form), rhombohedral Sb and orthorhombic S₈.", "The MnS in the mixture lies 45 meV per atom below its usual form, which is in space group Fm-3m (COD 9008675).", "Another structure of this formula, a measured one (COD 4316011) in space group C2/m, lies 1 meV per atom above the crystal, which counts as a tie, and has nearly the same volume.", "In VASP's r²SCAN, the gap with spin–orbit coupling is 1.16 eV, against 1.19 eV without it.", "Without a U, the gap in r²SCAN of a compound with moments on an open d shell can be several times too narrow."]}, "run_times": {"relaxation_and_ground_state": ["The learned potential PET-OMat, first guess at the structure, which DFT may not use (21 atoms): 16 s on 4 vCPUs (AMD EPYC).", "Our DFT code, r²SCAN single point (21 atoms, 24 k-points, spin-polarised): 43 s on 4 vCPUs (AMD EPYC).", "Our DFT code, r²SCAN single point, 15 runs (spin-polarised): from 13 s (21 atoms, 48 k-points, light settings) to 1.9 min (42 atoms, 48 k-points) on 16 vCPUs, summing to 7.7 min.", "Our DFT code, r²SCAN relaxation, 2 runs (spin-polarised): 26 s (21 atoms, 48 k-points, 7 steps) and 60 s (42 atoms, 12 k-points, 10 steps) on 16 vCPUs (Intel Xeon).", "Our DFT code, r²SCAN single point with band energies, 3 runs (42 atoms, 48 k-points, spin-polarised): from 42 s (bands at 15 k-points) to 2.0 min (bands at 68 k-points) on 16 vCPUs (AMD EPYC), summing to 3.8 min."]}}